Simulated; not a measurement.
{"material": "amorphous Nb₀.₉Si₀.₁O₂.₄₅ on monolayer MoS₂", "family": "amorphous insulators on monolayer channels", "design": {"channel": "MoS2", "host": "Nb", "guest": "Si", "share": 0.1, "nitrogen": 0}, "what": "one periodic stack of amorphous Nb₀.₉Si₀.₁O₂.₄₅ and monolayer MoS₂, with two interfaces", "formula": "Mo12Nb28H8O80S24Si3", "method": "A stack is periodic, with one perfect trigonal prismatic sheet of 12 formula units between the two faces of a film of the insulator. The film was melted and quenched alone by the learned potential PET-MAD, with every mass set to 25 u, and four hydrogens on each face, which extra anions balance (two H₂O in an oxide). Restraints kept it within 21 Å, the anions apart, and each hydrogen on an anion near its face. That potential, with D3's dispersion, laid the sheet on the film and set the stack's height. Then r²SCAN+rVV10 relaxed its atoms for up to about eight steps at Γ, and r²SCAN at one other k-point lined up the sheet and the film's middle by the potentials at their atoms. The insulator's edges are medians over 6 cells of the glass alone, which PET-MAD quenched and r²SCAN relaxed. They are from PBE0 with 1/ε∞ of exact exchange, in one snapshot of PET-MAD's zero-point and 300 K vibrations. The sheet is cut from the 2H crystal, as r²SCAN+rVV10 relaxes that. Its edges are the free sheet's in HSE06, each moved as spin–orbit coupling moves r²SCAN's. The code is our DFT code, but for the crystal, the spin–orbit shifts and the glass's ε∞, which are VASP's.", "check_against_measurements": {"summary": "This method failed its check, against 20 barriers for holes by photoemission on MoS₂ and WS₂ of one or more layers. A change of insulator was 1.31 eV off (root mean square), where 0.5 was allowed and predicting no change gives 1.28. The values were 1.0 eV off, and the worst, one each of TiO₂ and ZnO, 2.5 eV. Three changes of channel on silica were 0.95 eV off, against 0.57. Six conduction edges by internal photoemission were from 0.4 eV too low to 1.4 eV too high. These figures are from before hydrogen was tethered to the anions in the melt. The channel's gap, which the barrier for electrons subtracts, is unchecked, as are the density, the permittivity and the bonds.", "properties": {}}, "caveats": ["The barriers rest on the dipoles of the film's faces, which the potential and the assumed amount of hydrogen set, and the standard errors leave that out. The potential feels no long-range field, and nothing keeps a film unpolarised. So a stack's barriers are for the film's middle, between faces whose own can differ by 2 eV. An insulator that is grown on a sheet may meet it quite differently, and its screening of the sheet's gap isn't included.", "A stack has a gap if r²SCAN gives it over 0.3 eV at its one k-point. The others are averaged in, and the mean is unsound if they are the majority.", "By our own rule, a cell is partly crystallised if its cations' strongest Bragg peak is over half a perfect crystal's. Glassy ones have 0.15 to 0.4 of it, and some lie between.", "The hybrid's gaps of these glasses can miss those of real films by about 2 eV either way. Silica's is 9.9 eV against a measured 8.9 (Afanas'ev and Stesmans, 2000).", "The quick quench leaves defects in some films, such as molecules of water, or silicon with under four anions."], "this_stack": {"electron_barrier_ev": 0.586, "hole_barrier_ev": 2.546, "r2scan_gap_at_one_k_point_ev": 2.018}, "mean_of_all_stacks": {"electron_barrier_ev": 0.365, "hole_barrier_ev": 2.767, "percent_with_a_gap": 100.0}, "partly_crystallised": false, "strongest_bragg_peak_of_the_cations": 0.252, "closest_pair_across_without_hydrogen": {"atoms": "S–O", "angstrom": 2.88}, "hydrogens_on_no_anion": 0, "oxygens_with_two_or_more_hydrogens": 0, "silicons_with_under_four_anions": 0, "quench_ps": 14.4, "structure_from_learned_potential": {"lattice_angstrom": [[11.0, 0.0, 0.0], [-5.5, 9.526, 0.0], [0.0, 0.0, 26.572]], "sites_fractional": [["Mo", 0.1513, 0.6569, 0.0605], ["S", 0.819, 0.3241, 0.0017], ["S", 0.8184, 0.324, 0.1187], ["Mo", 0.3199, 0.9909, 0.0596], ["S", 0.9851, 0.6561, 0.0015], ["S", 0.9846, 0.6574, 0.1186], ["Mo", 0.1515, 0.1581, 0.0597], ["S", 0.8187, 0.8242, 0.0013], ["S", 0.8207, 0.8256, 0.1186], ["Mo", 0.3184, 0.4903, 0.0605], ["S", 0.9849, 0.158, 0.0014], ["S", 0.985, 0.1569, 0.1185], ["Mo", 0.4872, 0.8257, 0.0606], ["S", 0.1506, 0.49, 0.0025], ["S", 0.1513, 0.4903, 0.119], ["Mo", 0.4859, 0.324, 0.0601], ["S", 0.1522, 0.9908, 0.0013], ["S", 0.1511, 0.9897, 0.1167], ["Mo", 0.6544, 0.6582, 0.0605], ["S", 0.3196, 0.325, 0.0017], ["S", 0.3185, 0.3235, 0.1187], ["Mo", 0.8192, 0.9909, 0.06], ["S", 0.4877, 0.659, 0.0029], ["S", 0.4865, 0.6581, 0.1186], ["Mo", 0.6528, 0.1578, 0.0601], ["S", 0.3195, 0.8232, 0.0018], ["S", 0.319, 0.825, 0.1187], ["Mo", 0.8189, 0.4901, 0.0602], ["S", 0.4865, 0.158, 0.0014], ["S", 0.4858, 0.1575, 0.1185], ["Mo", 0.9841, 0.8225, 0.0595], ["S", 0.6529, 0.4912, 0.0017], ["S", 0.6528, 0.4904, 0.1187], ["Mo", 0.9842, 0.3232, 0.0605], ["S", 0.6527, 0.9912, 0.0017], ["S", 0.6539, 0.9926, 0.1188], ["O", 0.5998, 0.5443, 0.4628], ["Nb", 0.2494, 0.5535, 0.4579], ["Nb", 0.5775, 0.6006, 0.5871], ["O", 0.6174, 0.9573, 0.7262], ["O", 0.5172, 0.9206, 0.6291], ["O", 0.0961, 0.2268, 0.233], ["O", 0.0666, 0.0247, 0.3045], ["O", 0.9054, 0.2367, 0.6597], ["Nb", 0.8398, 0.8986, 0.7862], ["O", 0.3018, 0.912, 0.5722], ["O", 0.5695, 0.7434, 0.2349], ["O", 0.7918, 0.779, 0.2984], ["O", 0.5409, 0.977, 0.5268], ["Nb", 0.6042, 0.3978, 0.4901], ["O", 0.5112, 0.7142, 0.5626], ["O", 0.2993, 0.7153, 0.5006], ["Nb", 0.2171, 0.6874, 0.669], ["O", 0.4091, 0.2747, 0.4996], ["O", 0.0538, 0.0352, 0.4155], ["O", 0.5634, 0.7471, 0.3453], ["O", 0.1686, 0.0851, 0.5516], ["O", 0.945, 0.4582, 0.5834], ["Nb", 0.7061, 0.548, 0.7], ["O", 0.3576, 0.7233, 0.7194], ["O", 0.006, 0.9209, 0.6389], ["Nb", 0.575, 0.419, 0.8313], ["O", 0.2895, 0.1109, 0.639], ["O", 0.8413, 0.0087, 0.3382], ["Nb", 0.8988, 0.3543, 0.715], ["O", 0.2737, 0.6625, 0.6073], ["O", 0.0564, 0.5088, 0.4754], ["O", 0.597, 0.5101, 0.3639], ["O", 0.3913, 0.4176, 0.5804], ["Si", 0.1664, 0.9753, 0.2767], ["O", 0.0237, 0.3767, 0.7666], ["Si", 0.896, 0.9031, 0.6805], ["Nb", 0.8727, 0.3654, 0.4691], ["Nb", 0.9644, 0.1554, 0.2856], ["O", 0.9024, 0.5053, 0.368], ["O", 0.2965, 0.9971, 0.3119], ["Nb", 0.0269, 0.4019, 0.3507], ["Nb", 0.6754, 0.8685, 0.2854], ["O", 0.4442, 0.6497, 0.4391], ["O", 0.8145, 0.4626, 0.7266], ["O", 0.6256, 0.514, 0.7646], ["O", 0.0919, 0.5678, 0.3043], ["O", 0.0302, 0.7622, 0.5644], ["O", 0.8175, 0.5661, 0.6387], ["Nb", 0.397, 0.8096, 0.5569], ["O", 0.8657, 0.0538, 0.825], ["Nb", 0.9225, 0.252, 0.827], ["O", 0.1158, 0.2635, 0.85], ["O", 0.234, 0.3887, 0.4856], ["Nb", 0.8588, 0.5987, 0.5693], ["O", 0.7437, 0.1329, 0.5871], ["O", 0.8085, 0.0176, 0.2444], ["O", 0.6885, 0.3647, 0.426], ["O", 0.5936, 0.6108, 0.6554], ["Nb", 0.1577, 0.9442, 0.5965], ["Nb", 0.9853, 0.6567, 0.3087], ["O", 0.4853, 0.9537, 0.8052], ["Nb", 0.5726, 0.115, 0.76], ["O", 0.9056, 0.2996, 0.4081], ["O", 0.1755, 0.8232, 0.6603], ["O", 0.637, 0.7776, 0.7891], ["O", 0.8994, 0.2828, 0.2953], ["Nb", 0.7043, 0.4228, 0.3559], ["O", 0.0578, 0.5168, 0.6829], ["O", 0.5377, 0.1743, 0.5911], ["O", 0.2322, 0.0764, 0.2273], ["Nb", 0.5946, 0.6643, 0.4], ["O", 0.6677, 0.1937, 0.6875], ["O", 0.7801, 0.2083, 0.7703], ["O", 0.1907, 0.5284, 0.3919], ["Nb", 0.946, 0.9231, 0.3705], ["O", 0.0989, 0.2851, 0.3394], ["O", 0.4003, 0.4075, 0.8367], ["Nb", 0.6834, 0.0279, 0.6581], ["Nb", 0.2719, 0.4761, 0.8551], ["O", 0.7196, 0.5806, 0.8606], ["O", 0.9083, 0.2547, 0.5136], ["O", 0.6008, 0.2463, 0.3274], ["O", 0.5619, 0.9596, 0.2958], ["O", 0.0769, 0.4579, 0.8595], ["O", 0.7946, 0.5377, 0.292], ["O", 0.6321, 0.4571, 0.5599], ["Nb", 0.4727, 0.1817, 0.6566], ["O", 0.3239, 0.5257, 0.9155], ["Si", 0.6202, 0.131, 0.5507], ["O", 0.8187, 0.7555, 0.7134], ["Nb", 0.4806, 0.7969, 0.7745], ["Nb", 0.4807, 0.0438, 0.3336], ["O", 0.9164, 0.8224, 0.8215], ["O", 0.9526, 0.0083, 0.729], ["O", 0.8311, 0.5135, 0.5015], ["Nb", 0.2627, 0.2851, 0.5384], ["O", 0.0787, 0.8094, 0.2607], ["O", 0.1153, 0.3001, 0.5793], ["O", 0.5635, 0.2583, 0.7913], ["O", 0.7679, 0.712, 0.5669], ["O", 0.475, 0.9965, 0.3951], ["O", 0.0107, 0.7849, 0.3598], ["O", 0.7781, 0.9265, 0.6518], ["O", 0.5446, 0.3623, 0.677], ["O", 0.7769, 0.8001, 0.4126], ["O", 0.3581, 0.6484, 0.8176], ["O", 0.6728, 0.2467, 0.5069], ["O", 0.4196, 0.0627, 0.7163], ["O", 0.5772, 0.3096, 0.8863], ["Nb", 0.9468, 0.2958, 0.5857], ["O", 0.8125, 0.2612, 0.8717], ["H", 0.1579, 0.1899, 0.2243], ["H", 0.5546, 0.7213, 0.1995], ["H", 0.7539, 0.6822, 0.2878], ["H", 0.2181, 0.03, 0.1952], ["H", 0.7953, 0.6698, 0.8466], ["H", 0.044, 0.4753, 0.8909], ["H", 0.1336, 0.1882, 0.8427], ["H", 0.6452, 0.2777, 0.8896]]}, "structure_after_r2scan": {"lattice_angstrom": [[11.0, 0.0, 0.0], [-5.5, 9.526, 0.0], [0.0, 0.0, 26.572]], "sites_fractional": [["Mo", 0.1317, 0.6247, 0.0669], ["S", 0.7985, 0.2915, 0.008], ["S", 0.7981, 0.2907, 0.1258], ["Mo", 0.2992, 0.9579, 0.0661], ["S", 0.9647, 0.6237, 0.0079], ["S", 0.9649, 0.6245, 0.1256], ["Mo", 0.1316, 0.1252, 0.0661], ["S", 0.7976, 0.7904, 0.008], ["S", 0.7995, 0.792, 0.126], ["Mo", 0.298, 0.458, 0.0667], ["S", 0.9643, 0.1247, 0.0077], ["S", 0.9651, 0.124, 0.1252], ["Mo", 0.4654, 0.792, 0.0672], ["S", 0.1306, 0.4575, 0.0083], ["S", 0.1313, 0.4578, 0.1257], ["Mo", 0.465, 0.2914, 0.0665], ["S", 0.1314, 0.9575, 0.0075], ["S", 0.1315, 0.9576, 0.124], ["Mo", 0.6327, 0.6248, 0.0675], ["S", 0.2986, 0.2923, 0.0075], ["S", 0.2981, 0.2912, 0.125], ["Mo", 0.7984, 0.9576, 0.0667], ["S", 0.4672, 0.6259, 0.0091], ["S", 0.4646, 0.6242, 0.1256], ["Mo", 0.6319, 0.1247, 0.0667], ["S", 0.299, 0.7906, 0.0079], ["S", 0.2982, 0.792, 0.1256], ["Mo", 0.7983, 0.4575, 0.067], ["S", 0.4658, 0.1251, 0.0076], ["S", 0.4652, 0.1247, 0.1252], ["Mo", 0.9642, 0.7903, 0.0665], ["S", 0.6324, 0.4588, 0.0082], ["S", 0.6314, 0.4568, 0.1259], ["Mo", 0.9646, 0.291, 0.067], ["S", 0.6315, 0.9576, 0.008], ["S", 0.6326, 0.9588, 0.1257], ["O", 0.607, 0.5562, 0.4614], ["Nb", 0.2559, 0.5643, 0.4551], ["Nb", 0.5834, 0.609, 0.5836], ["O", 0.62, 0.9643, 0.7237], ["O", 0.519, 0.9251, 0.6262], ["O", 0.1149, 0.2449, 0.2332], ["O", 0.0762, 0.0383, 0.3028], ["O", 0.9096, 0.2429, 0.657], ["Nb", 0.8437, 0.9046, 0.7824], ["O", 0.3054, 0.9186, 0.5708], ["O", 0.5798, 0.7578, 0.2358], ["O", 0.8029, 0.7944, 0.297], ["O", 0.5443, 0.9848, 0.5245], ["Nb", 0.611, 0.4078, 0.487], ["O", 0.5117, 0.7183, 0.5585], ["O", 0.3011, 0.7242, 0.4983], ["Nb", 0.2219, 0.6962, 0.6676], ["O", 0.4152, 0.2835, 0.4967], ["O", 0.0696, 0.0502, 0.412], ["O", 0.5766, 0.7665, 0.3452], ["O", 0.1761, 0.0928, 0.5488], ["O", 0.9469, 0.4629, 0.5803], ["Nb", 0.7087, 0.555, 0.698], ["O", 0.36, 0.7338, 0.7192], ["O", 0.0092, 0.9287, 0.6357], ["Nb", 0.5796, 0.4286, 0.8301], ["O", 0.293, 0.1184, 0.6374], ["O", 0.8525, 0.0239, 0.3365], ["Nb", 0.9035, 0.3618, 0.7116], ["O", 0.2797, 0.6724, 0.6061], ["O", 0.0617, 0.515, 0.4738], ["O", 0.6123, 0.5322, 0.3625], ["O", 0.3971, 0.4222, 0.578], ["Si", 0.1803, 0.9914, 0.2765], ["O", 0.0277, 0.3838, 0.7636], ["Si", 0.8993, 0.9118, 0.6773], ["Nb", 0.8782, 0.3733, 0.4675], ["Nb", 0.9787, 0.169, 0.2841], ["O", 0.9109, 0.5207, 0.3655], ["O", 0.3048, 0.0097, 0.3139], ["Nb", 0.0319, 0.4141, 0.3478], ["Nb", 0.6885, 0.8875, 0.284], ["O", 0.4512, 0.6625, 0.438], ["O", 0.8178, 0.4699, 0.7231], ["O", 0.6321, 0.5229, 0.7626], ["O", 0.0978, 0.5795, 0.3012], ["O", 0.0343, 0.7694, 0.5623], ["O", 0.8228, 0.575, 0.6362], ["Nb", 0.4017, 0.8165, 0.5544], ["O", 0.871, 0.0601, 0.821], ["Nb", 0.9275, 0.2583, 0.8236], ["O", 0.1206, 0.2706, 0.8462], ["O", 0.2418, 0.3992, 0.4829], ["Nb", 0.8645, 0.6053, 0.5672], ["O", 0.7469, 0.1407, 0.585], ["O", 0.8235, 0.0347, 0.2427], ["O", 0.6952, 0.3774, 0.4233], ["O", 0.5981, 0.6186, 0.6519], ["Nb", 0.1628, 0.9526, 0.5941], ["Nb", 0.9936, 0.671, 0.3052], ["O", 0.4926, 0.9647, 0.8041], ["Nb", 0.578, 0.1243, 0.7584], ["O", 0.9108, 0.3128, 0.4052], ["O", 0.1801, 0.8315, 0.6582], ["O", 0.6403, 0.7841, 0.7856], ["O", 0.9087, 0.295, 0.2932], ["Nb", 0.7142, 0.4403, 0.3532], ["O", 0.0614, 0.5248, 0.6802], ["O", 0.5391, 0.1801, 0.5888], ["O", 0.2553, 0.0937, 0.228], ["Nb", 0.6062, 0.6836, 0.3995], ["O", 0.6713, 0.2017, 0.6843], ["O", 0.7843, 0.2146, 0.7662], ["O", 0.1972, 0.5434, 0.3896], ["Nb", 0.9558, 0.9346, 0.3691], ["O", 0.1073, 0.2987, 0.3387], ["O", 0.4061, 0.4181, 0.8362], ["Nb", 0.684, 0.0336, 0.6562], ["Nb", 0.2741, 0.4829, 0.8551], ["O", 0.7227, 0.5929, 0.8582], ["O", 0.911, 0.258, 0.5111], ["O", 0.6077, 0.2643, 0.3242], ["O", 0.5775, 0.9791, 0.2955], ["O", 0.0777, 0.4626, 0.8568], ["O", 0.8036, 0.5529, 0.2885], ["O", 0.6385, 0.4651, 0.5576], ["Nb", 0.4767, 0.19, 0.6545], ["O", 0.3136, 0.5227, 0.9166], ["Si", 0.6242, 0.1393, 0.5486], ["O", 0.8211, 0.764, 0.7101], ["Nb", 0.4834, 0.8044, 0.7746], ["Nb", 0.4932, 0.0626, 0.3323], ["O", 0.9224, 0.8287, 0.8167], ["O", 0.9566, 0.0174, 0.7256], ["O", 0.8364, 0.5214, 0.4988], ["Nb", 0.2693, 0.2937, 0.5351], ["O", 0.0912, 0.8259, 0.2594], ["O", 0.1194, 0.3056, 0.5766], ["O", 0.5697, 0.2686, 0.7889], ["O", 0.7727, 0.7203, 0.5642], ["O", 0.4958, 0.025, 0.3945], ["O", 0.0166, 0.7953, 0.358], ["O", 0.7821, 0.9356, 0.6483], ["O", 0.5487, 0.3709, 0.6748], ["O", 0.7886, 0.819, 0.4127], ["O", 0.3653, 0.6597, 0.819], ["O", 0.677, 0.2551, 0.5047], ["O", 0.4257, 0.0703, 0.7137], ["O", 0.5827, 0.3176, 0.8838], ["Nb", 0.9509, 0.301, 0.5829], ["O", 0.8131, 0.2649, 0.867], ["H", 0.1861, 0.2206, 0.2245], ["H", 0.529, 0.6889, 0.21], ["H", 0.7625, 0.6969, 0.2869], ["H", 0.2278, 0.0453, 0.1959], ["H", 0.8029, 0.6787, 0.8439], ["H", 0.0437, 0.4778, 0.8883], ["H", 0.14, 0.1963, 0.8388], ["H", 0.6464, 0.2805, 0.8869]]}, "definitions": "The barrier for holes is the channel's valence edge less the insulator's, and that for electrons is the insulator's conduction edge less the channel's. By our own rule, the glass's valence edge passes over one filled level for every 20 anions, which in oxides usually puts it 0.2 to 0.7 eV under the highest, and with nitrogen can put it further. Its conduction edge passes over up to as many empty levels that are spread over fewer than ten atoms.", "run_times": ["r²SCAN and HSE06 on the channel in our DFT code, 2 runs (3 to 12 atoms): 8 to 30 s each on 16 vCPUs (AMD EPYC, Intel Xeon).", "melt, quench and vibrations of the glass with PET-MAD, 6 runs (100 atoms): 766 to 1,734 s each on 4 vCPUs (AMD EPYC, Intel Xeon).", "r²SCAN relaxation of the glass in our DFT code, 6 runs (100 atoms): 225 to 1,044 s each on 16 vCPUs (AMD EPYC, Intel Xeon).", "levels of the glass in our DFT code, once with HSE06 and twice with dielectric-dependent PBE0, 6 runs (100 atoms): 267 to 774 s each on 16 vCPUs (AMD EPYC, Intel Xeon).", "melt and quench of the film with PET-MAD, 16 runs (119 atoms): 1,344 to 2,400 s each on 4 vCPUs (AMD EPYC).", "relaxation of the sheet on the film with PET-MAD and D3, 16 runs (155 atoms): 226 to 376 s each on 4 vCPUs (AMD EPYC, Intel Xeon).", "r²SCAN+rVV10 relaxation of the stack in our DFT code, 16 runs (155 atoms): 56 to 129 s each on 16 vCPUs (AMD EPYC, Intel Xeon)."]}